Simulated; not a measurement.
{"fragment": "H", "formula": "H", "covered_by": "PhEt*, 3 in the cell, or 1.8 a nm²", "abbreviations": {"PhEt": "ethylbenzene, C8H10"}, "face": "Mo(321)", "about": "Part of a network of reactions for the thermal atomic layer deposition of Mo on itself. The slab was cut from the crystal at rev-vdW-DF2's lattice (a = 3.149 Å), and is 8.2 Å thick, with its lowest 45% of atoms held. It has narrow (110) terraces, between close-packed steps. In rev-vdW-DF2's tests of this slab with Cl, CO and an adatom, a finer k-mesh than the energies' moved an energy of adsorption by up to 0.02 eV (0.9%), a wider cell (where the site was the same) by 0.010 eV (0.5%), and more held layers by 0.007 eV (0.4%), where the percentages are of those energies' mean size.", "method": "Plane-wave PAW DFT in our DFT code. rev-vdW-DF2 made the structures and vibrations, from starts that learned potentials proposed, and r²SCAN+rVV10, optB88-vdW and RPBE are single points on those structures. optB88-vdW is close kin to rev-vdW-DF2, so their agreement shows little. RPBE has no dispersion, so it binds large fragments too weakly, to the slab and to each other. A star marks what is adsorbed. Energies are electronic, with no zero-point energy unless they say so. PET-MAD ran with D3 dispersion. The slab is Mo99, with its lowest 45 atoms held, in a cell of 1.67 nm² by 27.5 Å, with a dipole correction. Its k-mesh is 2×2 shifted for structures and 2×2 shifted for energies, which are extrapolated from a Gaussian smearing of 0.2 eV. Each energy had a search for lower electronic states. rev-vdW-DF2's also tested for a magnet, and the other methods have spin only where it found one. In a bond or a structure the slab's atoms are marked (s) and the layer's (l), and z is from the slab's highest atom under the layer alone. Atoms count as bonded within 1.22 times the sum of their covalent radii plus 0.1 Å, and hollows of different stacking aren't told apart. Wavenumbers are with the slab held still, so by the reduced mass the stretch of a bond to one of its atoms is too low, by up to about half where that atom is much the lighter. The layer is held still too, so the stretch of a heavy atom's bond to one of its light atoms can be several times too low. The layer's copies are spectators, and whatever the equation names is added to them. Every structure has that same count, which stay whole on the slab but are arranged anew, and its energy is taken against the layer alone, as its own search arranged it, which needn't be the lowest way. What is added can squeeze the spectators into the rest of a small cell, which can cost more than on a wide face at this coverage. Only a metal atom that is added, bare or in a complex, may bond to spectators, and not if one of its ligands is their like. Any other bond to one counts as another species, and so as another step. Whether such a layer would form, or last at a process's temperature, isn't tested here.", "the_layer_alone_in_rev-vdW-DF2": {"copies_by_their_bonds": {"C to 1 Mo (×2); C to 2 Mo (×4)": 3}}, "known_errors": ["Against 9 binding energies of H, O and small molecules on Ru, Rh and Ir, derived from measurements, the mean absolute error was 0.33 eV (29% of the mean size) in rev-vdW-DF2, 0.49 (43%) in r²SCAN+rVV10, 0.33 (29%) in optB88-vdW and 0.29 (25%) in RPBE. In rev-vdW-DF2, all of them were too strong. RPBE's error is mostly that of NH₃ and two alkanes, which it binds too weakly or not at all. In rev-vdW-DF2, 7 differences between them of over 0.2 eV (0.61 on average) were 25% off, and 100% had the right sign. So rev-vdW-DF2 missed our pass mark (0.2 eV and 25%, with differences under 50% off and 85% right in sign). Trends between faces are barely tested. No measured case had a halogen, a precursor or a large ligand, or was on Mo or a compound.", "That check is of clean faces. Among spectators only two values were checked, water's binding among O on Ru and CO's barrier to burning among O on Rh (with 0.44 of a layer, against the measured 0.5), and the mean absolute error was 0.18 eV (20% of the mean size) in rev-vdW-DF2, 0.33 (37%) in r²SCAN+rVV10, 0.18 (21%) in optB88-vdW and 0.27 (30%) in RPBE. These are too few for a pass.", "A lower arrangement may exist. A fragment that is no step's reactant has seldom had such a start.", "Of 161 random states and tops on covered faces, a search twice as long from another seed found one lower by over 0.1 eV for 29 (18%), by 1.12 eV at most, and only a higher one for 25. It found one for 1 of the 2 that had none.", "In 14 random cases with no spin in the narrower cells, VASP's r²SCAN+rVV10 gave the saddles' heights over their two ends within 0.008 eV of this program's on average (1.0% of their mean size), and 0.04 eV at worst."], "search": "The learned potential PET-MAD relaxed 65 starts, and then 32 changes to the lowest. Some were set aside, as it bonded to a spectator (2 starts). Another learned potential relaxed the lowest again. DFT relaxed 4 of the proposed structures.", "reaction": "0.5 H2(g) → H*", "its_energy_eV": {"covered": {"rev-vdW-DF2": -0.74, "r²SCAN+rVV10": -0.87, "optB88-vdW": -0.74, "RPBE": -0.37, "range": "0.50 eV, 74% of their mean size (0.13 eV without RPBE)", "signs": "agree"}, "clean": {"rev-vdW-DF2": -0.77, "r²SCAN+rVV10": -0.9, "optB88-vdW": -0.75, "RPBE": -0.69}}, "rise_from_the_clean_face_eV": {"rev-vdW-DF2": 0.02, "r²SCAN+rVV10": 0.03, "optB88-vdW": 0.02, "RPBE": 0.32, "range": "0.30 eV, of values near zero (0.01 eV without RPBE)", "signs": "too near zero to tell"}, "in_rev-vdW-DF2": {"bonded": "H to 2 Mo", "bonded_on_the_clean_face": "H to 2 Mo", "bonds_to_the_slab_Å": {"H1–Mo(s)": [1.9, 1.92]}, "bader_charge_e": -0.47, "work_function_eV": {"the_layer_alone": 3.42, "with_it": 3.58}, "wavenumbers_cm-1": "353 1184 1249", "to_the_nearest_spectators_Å": ["H1–H(l) 2.40", "H1–H(l) 2.44", "H1–H(l) 2.84"], "structure_Å": "H1 0.00 0.00 1.31; Mo(s) 1.30 0.46 0.01; Mo(s) -1.06 -0.88 -0.02; H(l) -1.26 -1.86 2.17; H(l) 1.85 1.06 2.50; H(l) -1.76 2.22 1.51"}, "notes": ["Some of the clean face's values are from a cell of another width."], "run_times": ["a search for a fragment's layers with the learned potential PET-MAD (225 atoms): 5,498 s on 16 vCPUs (AMD EPYC).", "anneals by molecular dynamics, and relaxations with a learned potential, and not DFT (153 atoms): 69 s on one shared H100.", "relaxations with a learned potential, and not DFT, 2 runs (153 to 154 atoms): 2 s each on one shared H100.", "rev-vdW-DF2 relaxation of a slab in our DFT code, 9 runs (153 to 154 atoms): 258 to 890 s each on 16 vCPUs (AMD EPYC, Intel Xeon).", "rev-vdW-DF2 single point on a slab in our DFT code, with a search for lower electronic states, 4 runs (153 to 154 atoms): 94 to 1,391 s each on 16 vCPUs (AMD EPYC, Intel Xeon).", "a search for a fragment's poses with the learned potential PET-MAD (100 atoms): 100 s on 16 vCPUs (Intel Xeon).", "a search for a fragment's poses among spectators with the learned potential PET-MAD (154 atoms): 353 s on 16 vCPUs (Intel Xeon).", "r²SCAN+rVV10 single point on a slab in our DFT code, with a search for lower electronic states, 2 runs (153 to 154 atoms): 359 to 1,143 s each on 16 vCPUs (AMD EPYC, Intel Xeon).", "optB88-vdW single point on a slab in our DFT code, with a search for lower electronic states, 2 runs (153 to 154 atoms): 66 to 126 s each on 16 vCPUs (AMD EPYC, Intel Xeon).", "RPBE single point on a slab in our DFT code, with a search for lower electronic states, 2 runs (153 to 154 atoms): 64 to 218 s each on 16 vCPUs (AMD EPYC, Intel Xeon).", "rev-vdW-DF2 force constants of an adsorbate by finite differences in our DFT code (154 atoms): 295 s on 16 vCPUs (Intel Xeon)."]}